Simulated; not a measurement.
{"formula": "Rb2Pa2NpSe6", "space_group": "C2/m", "property": "refractive index and optical absorption", "method": {"name": "r²SCAN+rVV10 by independent particles, moved to HSE06's gap, without excitons, local fields, phonons or spin–orbit coupling", "program": "dft", "known_error": "In our test on PbTe, whose gap spin–orbit coupling nearly closes, this method falsely made it a solar cell of 28% efficiency."}, "notes": ["Spin–orbit coupling, which is left out, splits a partly filled f shell, and may change the gap and this spectrum markedly.", "The onsets share the error of HSE06's gap. We have no test on such magnets, and in our tests on four magnetic dioxides of actinides HSE06 missed the measured gap by 0.3 eV on average.", "The remaining notes are on the crystal's structure and ground state.", "Few compounds of Pa have been made, so a missing competing phase is likelier than usual.", "A partly filled 5f shell has several states in r²SCAN, and a calculation can end in one that is up to 0.1 eV per atom above the lowest, with another gap and another ranking of the magnetic orders.", "The ground state's moments on protactinium and neptunium are the spins alone, without the orbital moments that spin–orbit coupling brings. The real moments on protactinium and neptunium, and their order, may be quite different, or they may vanish.", "r²SCAN puts the filled 5f levels of protactinium and neptunium too high and the empty ones too low, so the real gap may be much wider than r²SCAN's.", "The ground state's band edges weren't searched for again with spin–orbit coupling, so its gap with that may be too wide. The ground state's two gaps alone don't show whether spin–orbit coupling has inverted the bands.", "With spin–orbit coupling a gap in r²SCAN+rVV10 is usually too narrow, unless the bands are inverted, so it needn't be nearer the real one than the gap without.", "r²SCAN+rVV10 can choose the wrong magnetic order, or give one to a crystal that really has none."], "caution": "Some of these results are doubtful; see the notes after them.", "values": {"refractive_index_at_long_wavelengths": 3.1, "electronic_permittivity": 9.58, "refractive_index_at_589_nm": 2.52, "refractive_index_at_589_nm_by_polarisation": {"at 28° from c": 2.25, "at 12° from a": 2.55, "along b": 2.76}, "birefringence_at_long_wavelengths": 1.317, "birefringence_at_589_nm": 0.513, "abbe_number": null, "onset_of_direct_absorption_at_1_per_μm_eV": 0.38, "onset_above_band_gap_eV": 0.05, "onset_of_direct_absorption_at_10_per_μm_eV": 0.64, "direct_absorption_at_589_nm_per_μm": 9.8, "efficiency_of_an_ideal_solar_cell_0.5_μm_thick_by_direct_absorption_percent": 6.2}, "structure": {"cell": {"a": 7.38, "b": 12.67, "c": 8.395, "beta": 106.46}, "sites": [["Rb", "4g", 0, 0.1672, 0], ["Pa", "4h", 0, 0.3383, 0.5], ["Np", "2c", 0, 0, 0.5], ["Se", "4i", 0.2676, 0, 0.2978], ["Se", "8j", 0.2319, 0.1705, 0.6956]], "relaxed_in": "r²SCAN+rVV10", "starting_structure": "a calculated one from the Alexandria database"}, "ground_state": {"method": "r²SCAN+rVV10", "program": "dft", "energy_above_hull_meV_per_atom": 42, "magnetic_order": "antiferromagnetic", "kind_of_order_is_decided_in_this_method": false}, "notes_on_the_results": {"notes": ["Spin–orbit coupling takes much of r²SCAN+rVV10's gap, so this spectrum, which lacks it, may be far from the real one.", "Every transition is moved up by 0.18 eV, which makes the least direct gap 0.37 eV, as in HSE06. The band gap in HSE06 is 0.33 eV, and without phonons nothing is absorbed between the two.", "The transition across r²SCAN+rVV10's least direct gap is weak: its Kane energy 2|p|²/m is 0.03 eV, as a mean over polarisations. The first transition at that point whose mean Kane energy is 1 eV or more lies 2.90 eV higher.", "Some polarisation reaches 1 per μm at 0.37 eV, and at 0.60 eV all of them do, a spread of 0.23 eV. The first polarisation lies along b and the last at 4° from c, 90° apart.", "Up to 7 eV, the mean ε₂, smoothed by 0.1 eV, has peaks of 6.8 at 0.6 eV, 2.5 at 2.1 eV, 6.1 at 3.8 eV and 6.0 at 4.5 eV.", "Light of 589 nm lies above the direct gap, so the index there is the real part of a complex one, which we haven't tested and which can change fast with the wavelength. The mean index doesn't rise from 656 nm to 486, where it is 2.67 and 2.26, so it has no Abbe number.", "Sunlight (AM1.5G) offers 68.4 mA/cm² above the band gap of 0.33 eV, of which a film 500 nm thick on a mirror, with no reflection at its front, absorbs 66.4. With only the radiative loss of a perfect absorber with that gap, a film's efficiency would be 6.2%.", "In a magnet one shift for all transitions is crude, and those within an ion's own shell, which colour many such crystals, are missing. With Pa and Np, spin–orbit coupling could lower the edge by anything from almost nothing to about 1.2 eV, and no value from this spectrum is corrected for that. If p, d or f levels of Pa and Np form a band edge, spin–orbit coupling mixes them, which can brighten a weak or forbidden transition, though not one that parity forbids, and can shrink the spread between polarisations. r²SCAN+rVV10 misplaces the f levels of Pa and Np, so the transitions from or to them are unreliable.", "The remaining notes are on the crystal's structure and ground state.", "The magnetic order is undecided, since the lowest states are too close to rank with confidence.", "The gap depends on the order: in r²SCAN+rVV10 and on the same k-points, another state, with a net moment of 1.0 μB per formula unit, has a gap that is 0.09 eV narrower."]}, "run_times": {"this_property": ["HSE06 single point with band energies, 3 runs (22 atoms, 12 k-points, spin-polarised): from 19 min to 39 min (both of those: bands at 4 k-points) on 32 vCPUs (Intel Xeon), summing to 91 min.", "PBEsol+U single point, 2 runs (22 atoms, 4 k-points, spin-polarised): 53 s to 9.8 min each on 4 vCPUs (Intel Xeon).", "PBEsol+U search for the lowest filling of the orbitals (22 atoms, 4 k-points, spin-polarised, light settings): 18 min on 4 vCPUs (Intel Xeon).", "r²SCAN+rVV10 single point with independent-particle optics (22 atoms, 50 k-points, 201 empty bands, k·p interpolation between the k-points, spin-polarised): 66 min on 16 vCPUs (Intel Xeon).", "r²SCAN+rVV10 single point with independent-particle optics (22 atoms, 50 k-points, 1 k-point for the optics, 102 empty bands, spin-polarised): 4.3 min on 32 vCPUs (Intel Xeon).", "Together these used 70 vCPU-hours."]}}